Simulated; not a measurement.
{"formula": "NbSnBi", "space_group": "Fddd", "property": "Mössbauer parameters", "of": {"nucleus": "119Sn"}, "method": {"name": "r²SCAN", "program": "dft", "known_error": "In our tests its isomer shifts missed 27 measured ones by 0.12 mm/s on average, and its splittings were typically a quarter off, and too large for tin(II)."}, "notes": ["The parameters are for atoms at rest. Velocities are for the γ ray of 23.87 keV. The splitting has the sign of eQVzz, for the excited level's tabulated quadrupole moment Q of −132 mb (Stone, IAEA, INDC(NDS)-0833, 2021).", "The isomer shift is against CaSnO₃ or SnO₂, from the density at the nucleus by a straight line that is fitted to the measured shifts of 27 sites. How well it ranks similar crystals hasn't been tested.", "Spin–orbit coupling is left out, which can move the gradients at and beside Sn and Bi. In our tests it moved some heavy elements' by next to nothing, and Bi's in Bi₂Se₃ by over half."], "structure": {"origin_choice": 2, "cell": {"a": 5.71, "b": 10.049, "c": 19.612}, "sites": [["Nb", "16g", 0.125, 0.125, 0.2519], ["Sn", "16f", 0.125, 0.2922, 0.125], ["Bi", "16g", 0.125, 0.125, 0.5482]], "relaxed_in": "r²SCAN", "starting_structure": "a calculated one from the Alexandria database"}, "values": {"sites": {"Sn": {"isomer_shift_mm_per_s": 2.1, "quadrupole_splitting_mm_per_s": 2.07, "Vzz_1e21_V_per_m2": -24.1, "asymmetry": 0.47, "Vzz_axis": "at 21° to its shortest bond (to Nb)"}}}, "ground_state": {"method": "r²SCAN", "program": "dft", "energy_above_hull_meV_per_atom": 56, "magnetic_order": "none"}, "notes_on_the_results": {"notes": ["By Löwdin's projections, Sn's valence shell holds 1.46 s and 2.61 p electrons, of which the p orbital along the axis of Vzz holds 1.02 electrons, and the two across it 0.79 each on average. These counts move charge from anions to cations, so they compare only between sites with like neighbours, and to about 0.03 electron. In our tests such counts followed large changes of a gradient, but not always those of about 10%. In a few test crystals an s electron was worth about +3.6 mm/s of shift, and a p electron −0.4."]}, "run_times": {"this_property": ["r²SCAN single point with electric field gradients, 2 runs (12 atoms): 10 s (320 k-points) and 16 s (675 k-points) on 16 vCPUs (AMD EPYC).", "r²SCAN single point (12 atoms, 320 k-points): 17 s on 16 vCPUs (AMD EPYC).", "Together these used 11 vCPU-minutes."]}}